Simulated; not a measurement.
{"material": "amorphous In₇₈Zn₂₂ oxide", "nominal_atomic_percent": {"In": 32.64, "O": 58.16, "Zn": 9.21}, "how_its_cells_were_made": "The learned potential PET-MAD-S 1.6 cooled 6 melts of about 98 atoms (starting temperature 3100 to 3400 K) at 69 to 75 K/ps, with its pressure corrected to DFT's, to 45% of their starting temperature, and then to 300 K in a few ps. VASP, in r²SCAN+rVV10 without spin, then relaxed each glass's atoms and volume at 0 K. Springs kept the hot anions from pairing. So fast a quench leaves more disorder than a real glass has, and the composition may really crystallise or unmix.", "cell": "Number 2 of 6. One cell's values scatter about the glass's.", "atoms_in_the_cell": {"In": 32, "O": 57, "Zn": 9}, "structure": {"method": "A learned potential's quench, last relaxed in r²SCAN+rVV10 by our DFT code.", "cubic_cell_side_angstrom": 10.925, "positions_angstrom": {"In": [[10.38, 9.31, 5.52], [8.81, 8.71, 8.43], [4.93, 5.04, 7.6], [10.71, 6.47, 3.12], [6.31, 6.92, 9.93], [3.98, 1.56, 8.26], [10.51, 0.41, 2.41], [6.9, 5.44, 2.33], [3.66, 7.03, 1.35], [10.38, 1.32, 7.36], [1.12, 9.25, 8.25], [5.54, 10.26, 10.45], [7.97, 3.43, 7.95], [7.43, 2.54, 4.63], [9.49, 3.19, 2.08], [6.45, 3.01, 10.66], [1.84, 1.31, 4.74], [10.22, 5.97, 8.13], [4.23, 1.92, 2.28], [9.04, 5.63, 10.85], [7.07, 9.54, 5.08], [1.15, 1.81, 10.72], [4.6, 7.95, 6.34], [1.7, 4.1, 2.66], [8.93, 0.31, 10.44], [6.98, 0.37, 7.82], [3.58, 3.99, 10.4], [7.6, 5.84, 5.32], [8.4, 8.42, 2.28], [10.34, 3.88, 5.31], [1.76, 6.47, 5.91], [7.19, 0.4, 2.23]], "O": [[3.01, 8.8, 2.24], [8.89, 10.24, 1.36], [6.51, 9.46, 2.87], [1.73, 3.73, 0.52], [4.89, 8.22, 10.79], [8.9, 2.52, 6.27], [2.09, 8.92, 10.08], [10.54, 7.98, 7.35], [1.1, 5.23, 7.41], [8.19, 6.84, 9.01], [4.87, 3.42, 1.03], [5.01, 10.66, 8.46], [8.41, 9.93, 6.81], [10.31, 9.74, 9.6], [10.05, 1.8, 0.58], [7.57, 6.92, 0.83], [3.49, 3.72, 8.25], [10.36, 5.05, 1.53], [4.99, 6.2, 2.63], [8.86, 4.01, 3.9], [3.28, 1.76, 10.21], [1.11, 0.05, 0.96], [0.76, 2.51, 6.06], [10.79, 6.7, 10.14], [8.48, 6.61, 3.41], [7.81, 4.07, 0.97], [6.65, 7.6, 5.83], [5.98, 1.64, 3.36], [0.54, 10.59, 6.79], [0.84, 2.04, 8.72], [3.04, 6.05, 10.46], [9.33, 4.33, 9.21], [3.36, 1.41, 6.31], [6.18, 2.31, 8.62], [6.94, 1.04, 0.24], [0.84, 5.11, 4.39], [3.41, 0.52, 3.62], [6.36, 4.48, 4.14], [7.4, 9.83, 9.55], [4.99, 7.07, 8.22], [6.61, 0.8, 5.78], [10.68, 8.24, 1.93], [4.87, 9.58, 5.1], [8.72, 1.36, 8.64], [2.6, 8.04, 7.26], [9.36, 5.44, 6.32], [5.73, 4.87, 9.73], [1.84, 6.14, 2.07], [0.73, 7.8, 4.63], [8.75, 1.44, 3.16], [0.53, 2.39, 3.11], [3.87, 5.95, 5.75], [4.5, 10.89, 1.21], [0.63, 10.56, 4.04], [6.68, 4.5, 6.75], [8.91, 9.4, 4.12], [3.36, 3.39, 3.61]], "Zn": [[1.14, 5.66, 0.23], [2.77, 10.11, 0.7], [0.22, 8.59, 0.08], [3.36, 7.6, 9.26], [1.66, 3.42, 7.62], [4.51, 9.74, 3.07], [1.36, 8.97, 3.13], [4.74, 0.69, 5.19], [4.45, 4.94, 4.1]]}}, "density": {"method": "The volume that VASP's r²SCAN+rVV10 gave after the learned potential's quench.", "known_error": "It was 4% from the measured density (root mean square) in 45 oxide glasses and dense films.", "g_per_cm3": 6.59}, "thermal_conductivity": {"method": "Calculated by the harmonic theory of Allen and Feldman, in r²SCAN+rVV10 without spin, by our plane-wave PAW DFT code. That relaxed the cell's atoms again at its volume, to 0.003 eV/Å, and found its force constants by perturbation theory, at 500 eV and Γ. They were interpolated to 4×4×4 wavevectors, with the long-ranged forces of the Born charges. A mode's diffusivity sums its couplings to the others by the heat flux, and we gave that sum's delta function a Gaussian's standard deviation of 0.99 meV, which is four spacings of the lower half of the modes. The modes have Bose–Einstein statistics, and the structure is frozen at every temperature. Anharmonicity, the long free paths of sound waves, any electrons' heat and a film's interfaces are left out.", "known_error": "It usually reads low, and it failed its check on films. For about 55 bulk oxide glasses at room temperature, it gave a median 0.8 of the measured value, and 0.65 to 1.1 for eight in ten. About a quarter of those were measured as diffusivities, which we multiplied by our own heat capacities. For 19 oxide and nitride films the median was 0.8 too, but that range was 0.5 to 1.6, and it predicted the changes between one laboratory's films no better than assuming none. In–Zn and In–Ga–Zn oxides read 0.45 to 0.75, and no oxide of Hf or Zr could be checked. Other temperatures are nearly unchecked, and the cold values can be much lower still, as Si₃N₄'s was at 100 K.", "at_300_k_w_per_m_k": 0.797, "along_x_y_and_z_at_300_k_w_per_m_k": [0.815, 0.765, 0.81], "by_temperature_w_per_m_k": {"100 K": 0.456, "150 K": 0.594, "200 K": 0.689, "250 K": 0.753, "300 K": 0.797, "400 K": 0.849, "500 K": 0.876, "600 K": 0.892}}, "dielectric_response": {"method": "Perturbation theory in r²SCAN+rVV10 by our DFT code, on a shifted 2×2×2 mesh, with the ions' part from the harmonic modes at Γ. One soft mode can dominate that part in a cell.", "known_error": "These weren't themselves checked against measurements. In 356 oxide cells both constants were a median 2% above those of a method in VASP, whose static constant erred by about 25% against measured oxides. That one was 1.6 to 1.8 times too high for five of nine films with much La or Zr, and only 0.4 to 0.6 of the four highest measured constants, those of Nb₂O₅, SrTa₂O₆, LaLuO₃ and a bismuth borate.", "electronic_dielectric_constant": 4.49, "static_dielectric_constant": 15.7, "mean_born_charges_e": {"In": 3.2, "O": -2.14, "Zn": 2.19}}, "run_times": ["r²SCAN+rVV10 relaxation, perturbation theory with a field and Allen–Feldman sums in our DFT code (98 atoms): 613 s on 16 vCPUs (AMD EPYC)."]}